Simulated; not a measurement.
{"material": "amorphous Si₉₃Al₇ oxynitride with 61% N", "nominal_atomic_percent": {"Al": 2.79, "N": 36.66, "O": 23.44, "Si": 37.11}, "how_its_cells_were_made": "The learned potential PET-MAD-S 1.6 cooled 6 melts of about 101 atoms (starting temperature 4000 to 4400 K) at 88 to 96 K/ps, with its pressure corrected to DFT's, to 45% of their starting temperature, and then to 300 K in a few ps. VASP, in r²SCAN+rVV10 without spin, then relaxed each glass's atoms and volume at 0 K. Springs kept the hot anions from pairing. So fast a quench leaves more disorder than a real glass has, and the composition may really crystallise or unmix.", "cell": "Number 1 of 6. One cell's values scatter about the glass's.", "atoms_in_the_cell": {"Al": 3, "N": 37, "O": 23, "Si": 37}, "structure": {"method": "A learned potential's quench, last relaxed in r²SCAN+rVV10 by our DFT code.", "cubic_cell_side_angstrom": 10.362, "positions_angstrom": {"Al": [[5.97, 0.16, 9.12], [1.66, 6.41, 8.64], [8.23, 8.16, 4.33]], "N": [[1.55, 5.81, 4.07], [4.46, 9.47, 8.63], [9.56, 5.33, 3.03], [6.34, 5.38, 6.41], [0.71, 2.04, 0.01], [2.52, 1.27, 2.75], [9.94, 8.03, 3.67], [10.11, 7.52, 8.49], [8.47, 1.05, 0.62], [2.15, 8.19, 4.97], [6.78, 9.94, 7.57], [8.49, 8.28, 6.2], [6.48, 4.87, 9.2], [0.15, 7.04, 0.89], [8.64, 4.1, 5.17], [4.01, 5.25, 0.19], [2.4, 1.64, 8.6], [6.07, 4.38, 3.81], [6.2, 0.21, 0.58], [6.84, 3.34, 1.15], [1.64, 9.5, 7.57], [3.52, 0.11, 6.33], [8.13, 8.44, 0.25], [2.37, 7.72, 9.88], [7.44, 9.87, 2.92], [1.1, 0.02, 4.72], [3.42, 3.95, 3.12], [8.82, 5.46, 0.22], [1.71, 4.51, 9.19], [0.76, 3.08, 3.95], [9.99, 0.89, 2.77], [1.78, 8.95, 2.21], [8.7, 5.53, 7.57], [1.37, 4.67, 1.55], [3.14, 10.33, 0.4], [5.34, 1.78, 2.74], [3.92, 5.78, 5.2]], "O": [[6.3, 1.94, 9.21], [7.82, 2.24, 3.54], [5.64, 1.85, 6.74], [6.4, 6.01, 1.23], [5.71, 0.16, 4.78], [6.65, 7.36, 8.29], [7.43, 6.63, 4.27], [4.79, 7.95, 0.54], [9.45, 3.27, 1.91], [0.46, 9.5, 10.13], [7.69, 3.09, 7.49], [8.53, 0.38, 5.3], [4.34, 6.11, 8.0], [9.45, 10.22, 7.87], [3.2, 2.8, 0.51], [2.03, 6.41, 6.95], [3.89, 2.19, 4.9], [5.09, 7.89, 6.32], [10.14, 6.35, 5.72], [4.43, 9.61, 2.74], [10.3, 3.18, 7.56], [4.63, 3.56, 8.17], [4.34, 6.41, 2.68]], "Si": [[8.3, 9.86, 6.76], [4.72, 1.07, 5.69], [1.04, 8.86, 3.78], [2.97, 0.17, 7.92], [6.95, 1.78, 0.41], [3.79, 2.31, 3.29], [8.96, 3.94, 6.9], [6.12, 2.9, 7.85], [9.36, 7.02, 6.97], [9.85, 1.82, 1.23], [2.37, 6.54, 5.38], [6.5, 3.03, 2.83], [2.39, 1.48, 10.32], [7.21, 5.15, 4.9], [1.03, 1.37, 3.68], [2.1, 9.61, 5.89], [7.71, 9.82, 1.0], [5.79, 8.59, 7.58], [4.49, 5.15, 3.71], [7.09, 5.82, 7.91], [7.22, 4.89, 0.41], [9.16, 7.22, 10.23], [10.32, 6.42, 4.1], [9.5, 3.72, 3.61], [4.74, 4.92, 9.05], [10.15, 5.42, 1.39], [4.88, 6.26, 6.45], [1.06, 2.95, 8.77], [5.74, 0.12, 3.14], [4.85, 6.44, 1.15], [3.02, 10.11, 2.09], [2.54, 4.33, 0.35], [0.23, 9.24, 8.52], [1.76, 4.36, 3.2], [8.51, 0.71, 3.69], [1.22, 8.3, 0.68], [3.69, 8.77, 10.03]]}}, "density": {"method": "The volume that VASP's r²SCAN+rVV10 gave after the learned potential's quench.", "known_error": "It was 4% from the measured density (root mean square) in 45 oxide glasses and dense films.", "g_per_cm3": 2.99}, "thermal_conductivity": {"method": "Calculated by the harmonic theory of Allen and Feldman, in r²SCAN+rVV10 without spin, by our plane-wave PAW DFT code. That relaxed the cell's atoms again at its volume, to 0.003 eV/Å, and found its force constants by perturbation theory, at 500 eV and Γ. They were interpolated to 4×4×4 wavevectors, with the long-ranged forces of the Born charges. A mode's diffusivity sums its couplings to the others by the heat flux, and we gave that sum's delta function a Gaussian's standard deviation of 1.8 meV, which is four spacings of the lower half of the modes. The modes have Bose–Einstein statistics, and the structure is frozen at every temperature. Anharmonicity, the long free paths of sound waves, any electrons' heat and a film's interfaces are left out.", "known_error": "It usually reads low, and it failed its check on films. For about 55 bulk oxide glasses at room temperature, it gave a median 0.8 of the measured value, and 0.65 to 1.1 for eight in ten. About a quarter of those were measured as diffusivities, which we multiplied by our own heat capacities. For 19 oxide and nitride films the median was 0.8 too, but that range was 0.5 to 1.6, and it predicted the changes between one laboratory's films no better than assuming none. In–Zn and In–Ga–Zn oxides read 0.45 to 0.75, and no oxide of Hf or Zr could be checked. Other temperatures are nearly unchecked, and the cold values can be much lower still, as Si₃N₄'s was at 100 K.", "cautions": ["Some of these results are doubtful; see the notes after them."], "at_300_k_w_per_m_k": 1.28, "along_x_y_and_z_at_300_k_w_per_m_k": [1.25, 1.26, 1.34], "by_temperature_w_per_m_k": {"100 K": 0.464, "150 K": 0.755, "200 K": 0.982, "250 K": 1.15, "300 K": 1.28, "400 K": 1.46, "500 K": 1.57, "600 K": 1.64}, "notes_on_the_results": {"cautions": ["In this cell, halving or doubling the Gaussian changes the value at 100 K by 11%."]}}, "dielectric_response": {"method": "Perturbation theory in r²SCAN+rVV10 by our DFT code, on a shifted 2×2×2 mesh, with the ions' part from the harmonic modes at Γ. One soft mode can dominate that part in a cell.", "known_error": "These weren't themselves checked against measurements. In 356 oxide cells both constants were a median 2% above those of a method in VASP, whose static constant erred by about 25% against measured oxides. That one was 1.6 to 1.8 times too high for five of nine films with much La or Zr, and only 0.4 to 0.6 of the four highest measured constants, those of Nb₂O₅, SrTa₂O₆, LaLuO₃ and a bismuth borate.", "electronic_dielectric_constant": 3.53, "static_dielectric_constant": 8.62, "mean_born_charges_e": {"Al": 2.93, "N": -2.32, "O": -1.95, "Si": 3.3}}, "run_times": ["r²SCAN+rVV10 relaxation, perturbation theory with a field and Allen–Feldman sums in our DFT code (100 atoms): 324 s on 16 vCPUs (AMD EPYC)."]}